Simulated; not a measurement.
{"formula": "PtS2Cl6", "space_group": "P-1", "property": "effective masses", "method": {"name": "r²SCAN+rVV10 without spin–orbit coupling or phonons, as the bare bands' conductivity masses, averaged over each edge's carriers at 300 K", "program": "The DFT code and BoltzTraP2 26.3.1", "known_error": "We have no test on crystals of molecules or on the edges of a gap that may lie between d levels, whose masses depend strongly on the functional, and whose real carriers often hop as small polarons."}, "notes": ["A carrier's mass is the harmonic mean over directions.", "The distance to the next band is the least at one k-point, among the states within 0.1 eV of the edge.", "Spin–orbit coupling on its heavy atoms can change the masses markedly.", "Values are capped at 50 mₑ. A heavier mass is only rough, and the interpolation's noise can make it far too light.", "Coordinates of k are in the reciprocal axes of the conventional cell.", "The remaining notes are on the crystal's structure and ground state.", "In a crystal of molecules, the gap in r²SCAN+rVV10 was typically 35 to 45% narrower than by G₀W₀ in our tests.", "With spin–orbit coupling a gap in r²SCAN+rVV10 is usually too narrow, so it needn't be nearer the real one than the gap without."], "caution": "The crystal's structure or ground state is in some doubt; see the notes after the results.", "structure": {"cell": {"a": 4.942, "b": 5.958, "c": 7.959, "alpha": 101.44, "beta": 97.01, "gamma": 101.31}, "sites": [["Pt", "1a", 0, 0, 0], ["S", "2i", 0.2885, 0.2863, 0.2132], ["Cl", "2i", 0.0579, 0.5366, 0.2392], ["Cl", "2i", 0.2831, 0.1913, 0.4443], ["Cl", "2i", 0.3258, 0.1021, 0.8271]], "relaxed_in": "r²SCAN+rVV10", "starting_structure": "a measured one from the Crystallography Open Database"}, "values": {"electron_mass_mₑ": 0.86, "electron_masses_by_direction_mₑ": {"at 13° from [1−10]": 0.4, "at 18° from [101]": 1.1, "at 16° from [110]": 10}, "electron_density_of_states_mass_mₑ": 2.0, "effective_density_of_conduction_states_at_300_K_per_cm3": 6.8e+19, "conduction_bottom_at": "zone-boundary point k = (0, 0.5, −0.5)", "distance_to_the_next_conduction_band_eV": 0.22, "hole_mass_mₑ": 2.8, "hole_masses_by_direction_mₑ": {"at 4° from a": 1.1, "at 21° from b": 12, "at 15° from the normal to the ab plane": "over 50"}, "hole_density_of_states_mass_mₑ": 8.2, "effective_density_of_valence_states_at_300_K_per_cm3": 5.9e+20, "valence_top_at": "zone-boundary point k = (0, 0.5, −0.5)", "distance_to_the_next_valence_band_eV": 0.32}, "ground_state": {"method": "r²SCAN+rVV10", "program": "dft", "energy_above_hull_meV_per_atom": 61, "magnetic_order": "none"}, "notes_on_the_results": {"notes": ["Holes, whose edge lies at the zone-boundary point k = (0, 0.5, −0.5): 1.05 mₑ at 4° from a, 12.5 at 21° from b and 52 at 15° from the normal to the ab plane, with a harmonic mean of 2.85. Their density-of-states mass, with all bands and valleys, is 8.19 mₑ. At the edge's own wavevector, the next band lies 0.55 eV lower. Among the states within 0.1 eV of the edge, that vertical distance falls to about 0.32 eV.", "The remaining notes are on the crystal's structure and ground state.", "The crystal's relaxation moved far from the starting structure.", "Its cell's a ends 14% longer than in the measured structure from which it began, which is beyond the usual error."]}, "run_times": {"this_property": ["r²SCAN+rVV10 single point with band energies, 5 runs (9 atoms, 48 k-points): from 8 s (bands at 136 k-points) to 12 s (bands at 296 k-points) on 16 vCPUs (AMD EPYC), summing to 49 s.", "BoltzTraP2, band interpolation and Boltzmann transport (9 atoms, 4 bands, 664 irreducible k-points): 11 s on 4 vCPUs (AMD EPYC).", "Together these used 14 vCPU-minutes."]}}